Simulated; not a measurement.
{"formula": "Cs2PbBr2Cl4", "space_group": "I4/mmm", "property": "refractive index and optical absorption", "method": {"name": "r²SCAN+rVV10 by independent particles, moved to HSE06's gap, without excitons, local fields, phonons or spin–orbit coupling", "program": "dft", "known_error": "In our tests on 54 crystals with direct gaps over 1.2 eV, it missed the refractive index measured below the gap by 3% on average, while Abbe numbers were about a quarter too high, and absorption near the edge was often only half the measured."}, "notes": ["If p, d or f levels of Pb form a band edge, spin–orbit coupling mixes them, which can brighten a weak or forbidden transition, though not one that parity forbids, and can shrink the spread between polarisations.", "The onsets share the error of HSE06's gap. In our tests on 150 semiconductors to which it gave 1 to 4 eV, HSE06 missed the measured gap by 0.3 eV on average, and was up to about 1 eV too narrow in ionic ones."], "caution": "Some of these results are doubtful; see the notes after them.", "values": {"refractive_index_at_long_wavelengths": 1.92, "electronic_permittivity": 3.69, "refractive_index_at_589_nm": 2.15, "refractive_index_at_589_nm_by_polarisation": {"across c": 2.11, "along c": 2.22}, "birefringence_at_long_wavelengths": 0.087, "birefringence_at_589_nm": 0.113, "abbe_number": null, "onset_of_direct_absorption_at_1_per_μm_eV": 2.14, "onset_above_band_gap_eV": 0.38, "onset_of_direct_absorption_at_10_per_μm_eV": 2.88, "direct_absorption_at_589_nm_per_μm": 0.33, "efficiency_of_an_ideal_solar_cell_0.5_μm_thick_by_direct_absorption_percent": 15.7}, "structure": {"cell": {"a": 7.553, "c": 10.264}, "sites": [["Cs", "4d", 0, 0.5, 0.25], ["Pb", "2a", 0, 0, 0], ["Br", "4e", 0, 0, 0.2603], ["Cl", "8h", 0.24, 0.24, 0]], "relaxed_in": "r²SCAN+rVV10", "starting_structure": "a calculated one from the Alexandria database"}, "ground_state": {"method": "r²SCAN+rVV10", "program": "dft", "energy_above_hull_meV_per_atom": 8, "magnetic_order": "none"}, "notes_on_the_results": {"notes": ["Every transition is moved up by 0.75 eV, which makes the least direct gap 1.76 eV, as in HSE06. That is also its band gap.", "The transition across r²SCAN+rVV10's least direct gap, at Γ, is forbidden or nearly so: its Kane energy 2|p|²/m is under 0.01 eV. The first transition at that point whose mean Kane energy is 1 eV or more lies 2.84 eV higher.", "Direct absorption that is under 1 per μm, but can still matter in a thick piece, begins at the least direct gap of 1.76 eV.", "Some polarisation reaches 1 per μm at 2.13 eV, and at 2.22 eV all of them do, a spread of 0.09 eV. By axis, it is first reached at 2.13 eV across c and 2.22 eV along c.", "Up to 9 eV, the mean ε₂, smoothed by 0.1 eV, has peaks of 1.7 at 3.1 eV and 4.1 at 5.4 eV.", "Light of 589 nm lies above the direct gap, so the index there is the real part of a complex one, which we haven't tested and which can change fast with the wavelength. The mean index rises by 0.0756 from 656 to 486 nm, for an Abbe number of 15.2, which doesn't count, since the crystal absorbs at or near those wavelengths.", "Sunlight (AM1.5G) offers 20.7 mA/cm² above the band gap of 1.76 eV, of which a film 500 nm thick on a mirror, with no reflection at its front, absorbs 11.8. With only the radiative loss of a perfect absorber with that gap, a film's efficiency would be 15.7%.", "Spin–orbit coupling, which is left out, narrows the least direct gap by 0.07 eV, and may move the onsets by as much.", "The remaining notes are on the crystal's structure and ground state.", "At its size, the gap in r²SCAN+rVV10 is typically 20 to 40% too narrow, by our tests, and can be under half the real one."]}, "run_times": {"this_property": ["HSE06 single point with band energies (9 atoms, 75 k-points, bands at 5 k-points): 33 s on 16 vCPUs (Intel Xeon).", "r²SCAN+rVV10 single point with independent-particle optics (9 atoms, 75 k-points, 88 bands, k·p interpolation between the k-points): 66 s on 4 vCPUs (Intel Xeon).", "r²SCAN+rVV10 single point with independent-particle optics (9 atoms, 75 k-points, 1 k-point for the optics, 16 empty bands): 26 s on 4 vCPUs (Intel Xeon).", "Together these used 15 vCPU-minutes."]}}